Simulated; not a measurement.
{"guest": "Al", "face": "δ-Ni₂Si(100)", "about": "Al in place of Ni, from the face inwards. That bears on whether it gathers at the face of a growing film of Ni2Si, or is buried in it. The face was cut from the crystal with a = 5.02, b = 3.71, c = 7.04 Å, with Ni outermost.", "method": "Plane-wave PAW DFT in VASP 6.6.1, with its usual datasets at 450 eV. rev-vdW-DF2 made the structures, from the proposals of the learned potential PET-MAD. RPBE, BEEF-vdW and r²SCAN+rVV10 are single points on those, with all lengths scaled to each one's own lattice. The face is an ideal one, in a small cell with no other defect, and energies are electronic unless they say otherwise. The slab is Ni40Si20, 11.9 Å thick with its lowest 24 atoms held, in a cell of 0.52 nm² by 25.6 Å. Its k-mesh is 3×3 for structures and 4×5 shifted for energies, which are extrapolated from a Gaussian smearing of 0.2 eV, and have a dipole correction. The slab's runs have no spin, and each state was tested for a magnet from one start in rev-vdW-DF2. As the clean slab relaxed, an atom moved by 0.44 Å from the ideal cut. Against rev-vdW-DF2's, lengths are +1.2% in RPBE, +0.7% in BEEF-vdW, -0.9% in r²SCAN+rVV10. The guest is counted from solid Al, and the atom that it replaces from ferromagnetic solid Ni, which needn't be in equilibrium with this compound.", "search": "One Ni atom was replaced in each of 4 of its planes, which belong to 2 unlike sublattices. Energies are compared within each. At each site, PET-MAD relaxed 32 starts up to 1.5 Å off the site, and DFT the lowest one or two that stayed within 2.4 Å of it and left the other atoms on theirs. Any structure in which whole planes of the film had slid was set aside, even if lower, since these values are for the unfaulted film. The guest may be lower between the atoms, on top of the face, or where a neighbour has filled the site, none of which is sought here, and nor is any barrier.", "known_errors": ["Our check against measurements, mostly quoted ones, had only lone atoms in pure metals, with no halogen and only two on a lattice site. It added the interstitials' zero-point energies. For the deepest H's energy against the enthalpy of solution in the bulk, in 14 cases (H), rev-vdW-DF2 was off by a mean 0.11 eV (24% of their mean size), and by 21% in the changes between them, which met our mark. The first figure is 42% in RPBE, 52% in BEEF-vdW and 23% in r²SCAN+rVV10. For the face's state against the deepest, beside the enthalpy of segregation, in 15 cases (C, S, Si and H), rev-vdW-DF2 was off by a mean 0.29 eV (23% of their mean size), and by 56% in the changes between them, which missed our mark. The first figure is 25% in RPBE, 25% in BEEF-vdW and 30% in r²SCAN+rVV10. Those on a lattice site were off by 0.70 eV (50%) and 0.75 eV (79%), against measurements that we had marked beforehand as weak.", "In random samples, the differences between a case's states and tops moved by a mean 0.01 eV (1% of their mean size) and at most 0.10 eV, in 174 cases, with two more k-points each way in rev-vdW-DF2. Lone atoms' formation energies then moved by a mean 0.01 eV (1% of their mean size) and at most 0.14 eV, in 171 cases. The Bader charges' grid wasn't tested.", "Our DFT code, a second code with its own datasets, differed on the energies between states and tops by a mean 0.02 eV (1% of their mean size) and at most 0.14 eV, in 122 cases, and in r²SCAN+rVV10 by a mean 0.02 eV (1% of their mean size) and at most 0.15 eV, in 122 cases. It didn't repeat the formation energies.", "On lattice sites, a larger slab moved those differences in rev-vdW-DF2 by a mean 0.11 eV (13% of their mean size) and at most 0.53 eV, in 18 cases, and the formation energies by a mean 0.09 eV (5% of their mean size) and at most 0.59 eV, in 20 cases.", "Between the atoms, a larger slab moved those differences in rev-vdW-DF2 by a mean 0.08 eV (4% of their mean size) and at most 0.37 eV, in 9 cases, and the formation energies by a mean 0.05 eV (4% of their mean size) and at most 0.20 eV, in 9 cases.", "With three times the starts, on the same potential, 1 of 119 states and 1 of 15 tops were new or over 0.05 eV lower."], "sites": [{"site_under_the_outermost_atoms_Å": 0.0, "sublattice": "A", "the_guest_lies": "in the site", "formation_energy_eV": {"rev-vdW-DF2": -0.31, "RPBE": -0.15, "BEEF-vdW": -0.19, "r²SCAN+rVV10": -0.39, "range": "0.24 eV, 92% of their mean size", "signs": "agree"}, "energy_over_that_at_4.4_Å_eV": {"rev-vdW-DF2": -0.95, "RPBE": -0.75, "BEEF-vdW": -0.81, "r²SCAN+rVV10": -1.03, "range": "0.28 eV, 32% of their mean size", "signs": "agree"}, "in_rev-vdW-DF2": {"move_off_the_site_Å": 0.26, "height_over_the_clean_face's_outermost_atoms_Å": 0.23, "nearest_neighbours_Å": {"Si": [2.51, 2.53, 2.53], "Ni": [2.54, 2.55, 2.55, 2.67]}, "bader_charge_e": 1.37, "largest_move_of_a_film_atom_Å": 0.3, "it_and_its_neighbours_Å": "Al 0.00 0.00 0.23; Si -2.08 -1.10 -0.66; Si 0.21 2.26 -0.87; Si 1.98 -1.11 -0.88; Ni 2.13 1.12 -0.58; Ni -1.76 1.10 -1.26; Ni -0.08 -2.07 -1.26; Ni 0.52 0.27 -2.37"}}, {"site_under_the_outermost_atoms_Å": 0.7, "sublattice": "B", "the_guest_lies": "beside or over the vacancy, rather than in it", "formation_energy_eV": {"rev-vdW-DF2": 0.1, "RPBE": 0.22, "BEEF-vdW": 0.18, "r²SCAN+rVV10": 0.13, "range": "0.12 eV, 76% of their mean size", "signs": "agree"}, "energy_over_that_at_3.8_Å_eV": {"rev-vdW-DF2": -0.54, "RPBE": -0.54, "BEEF-vdW": -0.61, "r²SCAN+rVV10": -0.52, "range": "0.09 eV, 16% of their mean size", "signs": "agree"}, "in_rev-vdW-DF2": {"move_off_the_site_Å": 0.87, "height_over_the_clean_face's_outermost_atoms_Å": 0.19, "nearest_neighbours_Å": {"Ni": [2.43, 2.78, 2.78], "Si": [2.44, 2.52, 2.52]}, "bader_charge_e": 1.38, "largest_move_of_a_film_atom_Å": 0.2, "it_and_its_neighbours_Å": "Al 0.00 0.00 0.19; Ni -2.15 -1.13 0.01; Si 2.05 1.09 -0.54; Si -2.09 1.04 -0.77; Si -0.32 -2.31 -0.78; Ni 0.00 1.95 -1.80; Ni 1.61 -1.09 -1.80"}}, {"site_under_the_outermost_atoms_Å": 3.8, "sublattice": "B", "the_guest_lies": "beside or over the vacancy, rather than in it", "formation_energy_eV": {"rev-vdW-DF2": 0.64, "RPBE": 0.76, "BEEF-vdW": 0.79, "r²SCAN+rVV10": 0.65, "range": "0.15 eV, 21% of their mean size", "signs": "agree"}, "in_rev-vdW-DF2": {"move_off_the_site_Å": 2.06, "height_over_the_clean_face's_outermost_atoms_Å": -1.75, "nearest_neighbours_Å": {"Ni": [2.33, 2.33, 2.42, 2.42, 2.42, 2.44, 2.7, 2.7], "Si": [2.48, 2.65, 2.73, 2.73]}, "bader_charge_e": 1.9, "largest_move_of_a_film_atom_Å": 1.35, "it_and_its_neighbours_Å": "Al 0.00 0.00 -1.75; Ni 0.37 -2.20 -2.42; Ni -1.61 1.55 -2.42; Ni 1.86 -0.98 -0.56; Ni 0.24 2.09 -0.56; Ni 2.13 1.13 -1.94; Ni -2.14 -1.13 -1.42; Si 0.11 0.06 0.72; Si -1.67 -0.88 -3.62; Ni -0.33 -2.07 -0.06; Ni -1.90 0.90 -0.06; Si 2.17 -0.91 -3.14; Si 0.48 2.30 -3.14"}}, {"site_under_the_outermost_atoms_Å": 4.4, "sublattice": "A", "the_guest_lies": "in the site", "formation_energy_eV": {"rev-vdW-DF2": 0.65, "RPBE": 0.6, "BEEF-vdW": 0.62, "r²SCAN+rVV10": 0.64, "range": "0.05 eV, 8% of their mean size", "signs": "agree"}, "in_rev-vdW-DF2": {"move_off_the_site_Å": 0.27, "height_over_the_clean_face's_outermost_atoms_Å": -4.31, "nearest_neighbours_Å": {"Ni": [2.41, 2.49, 2.49, 2.53, 2.54, 2.54, 2.56, 2.83], "Si": [2.55, 2.55, 2.64, 2.64, 2.71]}, "bader_charge_e": 1.97, "largest_move_of_a_film_atom_Å": 0.21, "it_and_its_neighbours_Å": "Al 0.00 0.00 -4.31; Ni -2.07 -1.09 -3.72; Ni 0.17 2.11 -3.01; Ni 1.84 -1.06 -3.01; Ni -0.39 -0.20 -1.82; Ni -2.10 0.99 -5.33; Ni -0.37 -2.29 -5.33; Si -0.12 2.12 -5.72; Si 1.68 -1.30 -5.72; Ni -0.36 -0.19 -6.84; Si -1.96 1.11 -2.94; Si -0.19 -2.25 -2.94; Si 2.27 1.20 -3.43; Ni 1.83 0.96 -6.25"}}], "doubts": ["Some of these results are doubtful; see the notes after them."], "notes_on_the_results": {"doubts": ["The clean slab may be a magnet, as its test with spin gave no usable energy.", "The state at 3.8 Å has one of the film's atoms 1.4 Å off its site, so its energy includes that rearrangement."]}, "run_times": ["rev-vdW-DF2 single points on a crystal at several volumes in VASP, 3 runs (1 to 12 atoms): 356 to 1,033 s each on 16 vCPUs (AMD EPYC).", "RPBE single points on a crystal at several volumes in VASP, 3 runs (1 to 12 atoms): 19 to 621 s each on 16 vCPUs (AMD EPYC).", "BEEF-vdW single points on a crystal at several volumes in VASP, 3 runs (1 to 12 atoms): 347 to 1,097 s each on 16 vCPUs (AMD EPYC).", "r²SCAN+rVV10 single points on a crystal at several volumes in VASP, 3 runs (1 to 12 atoms): 100 to 1,146 s each on 16 vCPUs (AMD EPYC).", "a search with the learned potential PET-MAD, 5 runs (60 atoms): 46 to 93 s each on 16 vCPUs (AMD EPYC, Intel Xeon).", "rev-vdW-DF2 relaxation of a slab in VASP, with the learned potential PET-MAD choosing the steps, 7 runs (60 atoms): 567 to 1,276 s each on 16 vCPUs (AMD EPYC, Intel Xeon).", "rev-vdW-DF2 single point on a slab in VASP, with Bader's charges by critic2, 5 runs (60 atoms): 447 to 973 s each on 16 vCPUs (AMD EPYC, Intel Xeon).", "RPBE, BEEF-vdW and r²SCAN+rVV10 single points on a slab in VASP, 5 runs (60 atoms): 2,794 to 3,356 s each on 16 vCPUs (AMD EPYC).", "rev-vdW-DF2 test for spin in VASP, 5 runs (60 atoms): 5,848 to 7,628 s each on 16 vCPUs (AMD EPYC)."]}